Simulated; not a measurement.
{"fragment": "CH3NC(CH3)O", "formula": "C3H6NO", "face": "Ru(10-11)", "about": "Part of a network of reactions for the thermal atomic layer deposition of Ru on itself. The slab was cut from the crystal at rev-vdW-DF2's lattice (a = 2.711, c = 4.276 Å), and is 6.5 Å thick, with its lowest 50% of atoms held. In rev-vdW-DF2 its surface energy is 10% above that of the lowest face that was tried, (0001). In rev-vdW-DF2's tests of this slab with Cl, CO and an adatom, a finer k-mesh than the energies' moved an energy of adsorption by up to 0.02 eV (1.0%), a wider cell (where the site was the same) by 0.008 eV (0.4%), and more held layers by 0.09 eV (4.8%), where the percentages are of those energies' mean size.", "method": "Plane-wave PAW DFT. rev-vdW-DF2 made the structures and vibrations, from starts that learned potentials proposed, and r²SCAN+rVV10, optB88-vdW and RPBE are single points on those structures. optB88-vdW is close kin to rev-vdW-DF2, so their agreement shows little, and RPBE has no dispersion, so it binds large fragments too weakly. A star marks what is adsorbed. Each fragment is alone in its cell on a clean face, where a film that grows is crowded and rough. Energies are electronic, with no zero-point energy unless they say so. The slab is Ru56, with its lowest 28 atoms held, in a cell of 0.93 nm² by 25 Å, with a dipole correction. Its k-mesh is 2×2 shifted for structures and 3×3 for energies, which are extrapolated from a Gaussian smearing of 0.2 eV. Each energy had a search for lower electronic states. rev-vdW-DF2's also tested for a magnet, and the other methods have spin only where it found one. Free molecules and solids were relaxed in rev-vdW-DF2 too, in cells and meshes of their own, and each method has one cutoff for them and the slab. Atoms count as bonded within 1.22 times the sum of their covalent radii plus 0.1 Å, and hollows of different stacking aren't told apart. Wavenumbers are with the slab held still, so by the reduced mass the stretch of a bond to one of its atoms is too low, by up to about half where that atom is much the lighter.", "search": "The learned potential PET-MAD relaxed 112 starts, which were made by docking it at random sites. It then tried 96 changes to the lowest. Another learned potential relaxed 144 more starts. DFT relaxed 5 of the proposed structures.", "known_errors": ["Against 9 binding energies of H, O and small molecules on Ru, Rh and Ir, derived from measurements, the mean absolute error was 0.33 eV (29% of the mean size) in rev-vdW-DF2, 0.49 (43%) in r²SCAN+rVV10, 0.33 (29%) in optB88-vdW and 0.29 (25%) in RPBE. In rev-vdW-DF2, all of them were too strong. RPBE's error is mostly that of NH₃ and two alkanes, which it binds too weakly or not at all. In rev-vdW-DF2, 7 differences between them of over 0.2 eV (0.61 on average) were 25% off, and 100% had the right sign. So rev-vdW-DF2 missed our pass mark (0.2 eV and 25%, with differences under 50% off and 85% right in sign). Trends between faces are barely tested. No measured case had a halogen, a precursor or a large ligand, or was on Mo or a compound.", "A random 75 early fragments were searched again, about three times as hard and from another seed. In rev-vdW-DF2 that found a state over 0.1 eV lower (3% of a mean formation energy) in 6 of them, by at most 0.8 eV. The larger ones among them had had about 50 to 65 starts on PET-MAD, where later ones have 112."], "formation_energy_eV": {"reaction": "3 CH4(g) + NH3(g) + H2O(g) → CH3NC(CH3)O* + 5.5 H2(g)", "rev-vdW-DF2": 1.45, "r²SCAN+rVV10": 1.62, "optB88-vdW": 1.39, "RPBE": 3.44, "range": "2.05 eV, 104% of their mean size (0.23 eV without RPBE)", "signs": "agree"}, "in_rev-vdW-DF2": {"bonded": "N to 2 Ru; C to 1 Ru; O to 2 Ru", "bonds_to_the_slab_Å": {"N5–Ru(s)": [2.1, 2.13], "C6–Ru(s)": [2.32], "O11–Ru(s)": [2.1, 2.14]}, "own_bonds_Å": {"C1–N5": 1.47, "N5–C6": 1.39, "C6–C7": 1.51, "C6–O11": 1.36}, "bader_charge_e": -0.71, "bader_charges_e": {"C1": 0.31, "N5": -1.02, "C6": 0.84, "C7": 0.04, "O11": -1.03}, "work_function_eV": {"clean": 5.2, "with_it": 4.23}, "d_band_centre_of_the_bonded_atoms_when_clean_eV": -1.38, "largest_move_of_a_slab_atom_Å": 0.15, "wavenumbers_cm-1": "97 119 132 162 225 239 252 286 348 371 504 529 568 762 950 1001 1031 1073 1096 1189 1257 1353 1384 1406 1410 1425 1434 2904 2924 2970 2997 3013 3047", "poses_and_their_eV_above_it_on_the_structures_mesh": [["N to 2 Ru; C to 1 Ru; O to 2 Ru", 0.0], ["N to 2 Ru; C to 1 Ru; O to 2 Ru", 0.05], ["N to 1 Ru; O to 1 Ru", 0.17]], "structure_Å": "C1 0.00 0.00 2.60; H2 0.36 0.93 2.14; H3 0.76 -0.35 3.32; H4 -0.94 0.21 3.13; N5 -0.16 -1.01 1.55; C6 -0.84 -2.18 1.87; C7 -1.66 -2.29 3.13; H8 -0.99 -2.32 4.01; H9 -2.24 -3.22 3.10; H10 -2.36 -1.45 3.24; O11 -0.31 -3.38 1.49; Ru(s) 0.93 -0.94 -0.24; Ru(s) -1.76 -0.92 0.15; Ru(s) 0.93 -3.65 -0.24; Ru(s) -1.82 -3.70 0.07"}, "run_times": ["a search for a fragment's poses with the learned potential PET-MAD (67 atoms): 586 s on 16 vCPUs (AMD EPYC).", "relaxations with a learned potential, and not DFT (67 atoms): 23 s on one shared H100.", "rev-vdW-DF2 relaxation of a slab, 6 runs (56 to 67 atoms): 27 to 200 s each on 16 vCPUs (AMD EPYC, Intel Xeon).", "rev-vdW-DF2 single point on a slab, with a search for lower electronic states, 3 runs (56 to 67 atoms): 19 to 386 s each on 16 vCPUs (AMD EPYC).", "r²SCAN+rVV10 single point on a slab, with a search for lower electronic states, 2 runs (56 to 67 atoms): 107 to 617 s each on 16 vCPUs (AMD EPYC, Intel Xeon).", "optB88-vdW single point on a slab, with a search for lower electronic states, 2 runs (56 to 67 atoms): 47 to 68 s each on 16 vCPUs (AMD EPYC, Intel Xeon).", "RPBE single point on a slab, with a search for lower electronic states, 2 runs (56 to 67 atoms): 29 to 88 s each on 16 vCPUs (AMD EPYC, Intel Xeon).", "rev-vdW-DF2 force constants of an adsorbate by finite differences in the DFT code, 2 runs (67 atoms): 559 to 784 s each on 16 vCPUs (AMD EPYC, Intel Xeon)."]}